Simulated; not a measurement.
{"formula": "Ag2Au9Zn", "space_group": "P4/mmm", "property": "electric field gradients and quadrupole couplings", "method": {"name": "r²SCAN", "program": "dft", "known_error": "These runs use's own PAW data, which differ from the ground state's."}, "notes": ["The gradients are for atoms at rest. Vzz is the tensor's principal value of largest size. A coupling is the size of eQVzz/h, for the isotope's tabulated quadrupole moment Q (Stone, IAEA, INDC(NDS)-0833, 2021). A site's number counts its element's sites in the structure's order.", "Spin–orbit coupling is left out, which can move the gradients at and beside Au. In our tests it moved some heavy elements' by next to nothing, and Bi's in Bi₂Se₃ by over half."], "caution": "Some of these results are doubtful; see the notes after them.", "values": {"sites": {"Ag": {"Vzz_1e21_V_per_m2": 0.25, "asymmetry": 0.0}, "Au1": {"Vzz_1e21_V_per_m2": -9.46, "asymmetry": 0.0, "Vzz_axis": "along c", "isotope": "197Au", "quadrupole_coupling_size_MHz": 125, "highest_NQR_line_MHz": 62.6}, "Au2": {"Vzz_1e21_V_per_m2": -3.92, "asymmetry": 0.03, "Vzz_axis": "at right angles to c", "isotope": "197Au", "quadrupole_coupling_size_MHz": 51.9, "highest_NQR_line_MHz": 25.9}, "Au3": {"Vzz_1e21_V_per_m2": -3.39, "asymmetry": 0.0, "Vzz_axis": "along c", "isotope": "197Au", "quadrupole_coupling_size_MHz": 44.8, "highest_NQR_line_MHz": 22.4}, "Au4": {"Vzz_1e21_V_per_m2": -6.83, "asymmetry": 0.19, "Vzz_axis": "at right angles to c", "isotope": "197Au", "quadrupole_coupling_size_MHz": 90.3, "highest_NQR_line_MHz": 45.4}, "Zn": {"Vzz_1e21_V_per_m2": -0.46, "asymmetry": 0.0, "isotope": "67Zn", "quadrupole_coupling_size_MHz": 1.37, "highest_NQR_line_MHz": 0.41}}}, "structure": {"cell": {"a": 4.107, "c": 12.209}, "sites": [["Ag", "2g", 0, 0, 0.3315], ["Au", "1c", 0.5, 0.5, 0], ["Au", "2e", 0, 0.5, 0.5], ["Au", "2h", 0.5, 0.5, 0.3309], ["Au", "4i", 0, 0.5, 0.1611], ["Zn", "1a", 0, 0, 0]], "relaxed_in": "r²SCAN", "starting_structure": "a calculated one from the Alexandria database"}, "ground_state": {"method": "r²SCAN", "program": "dft", "energy_above_hull_meV_per_atom": 8, "magnetic_order": "none"}, "notes_on_the_results": {"notes": ["At Au2, a coarser mesh of k-points changes the gradient by 14%.", "By Löwdin's projections in the DFT code, Au1's d orbitals hold 9.77 electrons, and dxy + dx²−y² − (dxz + dyz)/2 − dz² is +0.01, with z along the axis of Vzz; Au2's d orbitals hold 9.78 electrons, and dxy + dx²−y² − (dxz + dyz)/2 − dz² is +0.01, with z along the axis of Vzz; Au4's d orbitals hold 9.78 electrons, and dxy + dx²−y² − (dxz + dyz)/2 − dz² is +0.01, with z along the axis of Vzz. These counts move charge from anions to cations, so they compare only between sites with like neighbours, and to about 0.03 electron. A positive imbalance makes Vzz more positive, but uneven p orbitals, which aren't counted, often outweigh it.", "The gradient at Au1, Au2, Au3 and Au4 is less sure than the known error says. Those of linear gold(I) were 11 to 38% too small, and those of square-planar gold(III) up to 1.9 mm/s off, most of all where the measured one is near zero.", "At Ag and Zn, a coarser mesh of k-points may change the gradient by up to a quarter, or by 0.04 × 10²¹ V/m² where it is small."]}, "run_times": {"this_property": ["r²SCAN single point with electric field gradients (12 atoms, 968 k-points): 61 s on 4 vCPUs (Intel Xeon).", "r²SCAN single point with electric field gradients on a coarser k-mesh as a check (12 atoms, 432 k-points): 49 s on 4 vCPUs (Intel Xeon).", "r²SCAN single point (12 atoms, 432 k-points): 37 s on 4 vCPUs (AMD EPYC).", "Together these used 9.8 vCPU-minutes."]}}